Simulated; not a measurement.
{"formula": "BaMoO4", "space_group": "I4_1/a", "property": "an insulator's band gap by Slater's half-occupation idea, a semilocal stand-in for GW", "method": {"name": "the DFT-1/2 method, starting from the crystal as relaxed in r²SCAN", "program": "VASP 6.6.1; Quantum ESPRESSO 7.5 for the free atoms' tabulated potentials", "run_in": "PBEsol-1/2", "in_general": "Ferreira, Marques and Teles's method (2008) adds to PBEsol the change in an atom's potential on losing half an electron, cut off to give the widest gap. It is self-consistent, without spin–orbit coupling. Against Tran and Blaha's measured gaps (2017), ours average 0.3 eV too wide for 32 semiconductors (at worst 1.0), and too narrow for five wide-gap oxides (0.5), seven wide-gap halides (1.0), and copper(I) oxide and halides (0.9). Quantum ESPRESSO's atomic code gives that change in the potential, and VASP the levels. Our own scripts trim the change, add it to the PAW data, choose the shells and radii, and find the band edges.", "caveats": ["Its base functional and its rule for d shells were kept here partly because the alternatives overshot measured gaps further, and this crystal may have been among those compared."]}, "structure": {"origin_choice": 2, "cell": {"a": 5.615, "c": 12.761}, "sites": [["Ba", "4a", 0, 0.25, 0.125], ["Mo", "4b", 0, 0.25, 0.625], ["O", "16f", 0.1209, 0.0177, 0.7025]], "relaxed_in": "r²SCAN", "starting_structure": "a measured one from the Crystallography Open Database"}, "values": {"band_gap_in_PBEsol-1/2_in_eV": 5.29, "excess_of_the_least_direct_gap_over_the_band_gap_in_PBEsol-1/2_in_eV": 0}, "notes_on_the_results": {"notes": ["Band gap in PBEsol-1/2, by VASP, on the structure that r²SCAN gave: 5.29 eV, direct, at Γ.", "In plain PBEsol, the valence top's projection on the atoms' orbitals is 97% O p. Half an electron was taken from O 2p.", "The radius was scanned on a coarser k-mesh, where plain PBEsol gives a gap of 4.08 eV. With O 2p's potential cut off at 1.24, 1.45 and 1.70 Å, the gap is 5.20, 5.28 and 4.94 eV, so 1.38 Å was taken, at the peak of a curve through those.", "With the correction, the projection is 97% O p at the valence top, and 74% Mo d and 23% O p at the conduction bottom.", "Band gap in r²SCAN itself, by our DFT code in the ground state: 4.51 eV, direct, at Γ."]}, "run_times": {"this_calculation": ["VASP, PBEsol-1/2 ground state and band-edge search, with the coarser runs that choose the correction (12 atoms, 4×4×4 k-mesh): 2.4 min on 16 vCPUs (AMD EPYC)."]}}